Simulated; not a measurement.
{"film": "amorphous Ga₂O₃", "gas": "He", "method": "Plane-wave PAW DFT in VASP 6.6.1, at Γ, in fixed periodic cells with one neutral molecule or atom of the gas. The learned potential PET-MAD-S 1.6, with D3, proposed the sites and paths, and chose the optimiser's steps. Any structure here was then relaxed on r²SCAN+rVV10's own forces, with a cutoff of 400 eV and VASP's standard PAW datasets for most non-metals. Those settings also gave the vibrations, and leave multiple bonds such as N₂'s about 1% too long. Energies are single points at those structures, with more accurate datasets and a cutoff of 600 eV, in r²SCAN+rVV10, rev-vdW-DF2, PBE0-D3(BJ) and r²SCAN. The last lacks long-range dispersion, and any of them may prefer another site or path than the first's. Spin is assumed to be absent. Energies have no zero-point or thermal term, unless they say so.", "cells": "The film is modelled by 6 periodic cells, with no surface, which were chosen from 8 for a low energy and a wide gap. First the learned potential PET-MAD-S 1.6 quenched them from the melt at a median of about 50 K/ps, with springs to keep hot anions from pairing. r²SCAN, in an earlier build of our DFT code, then aged each by keeping whichever of over 100 local disturbances lowered it, and r²SCAN+rVV10 relaxed it to zero stress. This case tried 5 of them, with their atoms relaxed again in VASP.", "check_against_measurements": "This case has no verdict of its own. r²SCAN+rVV10's medians, with zero-point energy, were compared with measurements by marks that were set beforehand. Plain, melt-quenched amorphous SiO₂ passes, against silica glass. For He, Ne, H₂, O₂, Ar and N₂ the barriers to diffusion are off by 0.11 eV (14%) on average, and the permeabilities, at 200 to 1,000 °C, by a factor of 5. With Kr too, the permeabilities' activation energies are off by 0.16 eV (19%). Ar's barriers are too high, and O₂'s and N₂'s too low. SiO₂ of ordinary density that was built by bond switching is too open: its permeabilities are about 30 times too high, and their activation energies just miss their mark of 25%. A looser set of four barriers to diffusion, whose real films may differ from these cells, is off by 44%, and misses its mark of 35%. He's in amorphous ZrSiO₄ is within 1%, and water's is too low by under 10% in SiO₂ and by about a quarter in porous SiCOH, but H₂'s in hydrogenated carbon is six times too high. Against membranes that probably have pores or defects, with no mark, the activation energies of He and H₂ in SiC:H are six to eight times too high, and in the most methylated SiCOH, He's is about 20% too high and CO₂'s a third of the measured one. So a deposited film may pass a gas far more easily than these cells do.", "known_errors": "These are of the barrier to permeation in r²SCAN+rVV10, with percentages of the values' mean size. A case's cells scatter by 0.42 eV (37%) on average, as a standard deviation, so a median of five is itself rough. In cells of 22 films, nearly all of light elements, eight k-points or single points in a second code (our DFT code) each moved it by under 0.01 eV (under 1%) on average. Relaxing at the final settings moved it by 0.02 eV (1%), mostly through one cell that fell by a fifth. In the learned potential, eight copies of the cell with one molecule lowered it by 0.04 eV (3%) on average, and by up to 0.12 eV, in the 20 that converged. A harder search from another seed gave the same value, to 0.03 eV, in 24 of 28 cells, a lower one in two, a higher one in one, and no path in one. ", "film_alone": {"atoms_in_a_cell": {"Ga": 42, "O": 63}, "density_g_per_cm3": 5.38, "median_gap_at_Γ_eV": {"r²SCAN+rVV10": 2.44, "rev-vdW-DF2": 1.9, "PBE0-D3(BJ)": 4.38, "r²SCAN": 2.48}}, "definitions": "A cell's path is the lowest that was found on which the gas can go on without end, in any one direction, through the periodic film. A window is a narrow place between two voids, and a top is a maximum of the energy along a path. The barrier to permeation is the highest top's energy minus the free gas's, and is negative where the whole path lies below that. The barrier to diffusion is that top's energy minus the cell's lowest site's, for a gas that has come to equilibrium among the sites. The gas has to stay whole, with no new covalent bond, though it may bind to a metal's ion, and H₂O, NH₃, HF and H₂ to any cation. Nothing here includes pinholes, cracks, grain boundaries, pores wider than a cell or transport after a reaction, any of which can carry far more in a real film. The potential searched the windows, dropping any hop in which the gas reacts, and it alone shows that a path joins up. DFT converged those of its tops that could be the highest, and their rivals, and then relaxed to both sides of the highest. A ring is a loop of the film's bonds at that top. The gas is followed in straight lines from the top to the minima on both sides, and may cross the smallest ring well before or after the top, which counts only if that ring is still whole. A larger ring is also named if one was found around the gas at the top. A top's lowest vibration is taken for the one along the path, and is left out. The gas's vibrations are harmonic, with the film held. One whose force constant is negative or under 0.05 eV/Å² is listed as soft, and is raised to that wherever it's used. The film's strain energy is that of its atoms as they stand, with the gas taken away, minus the relaxed film's. Two of the film's atoms count as bonded up to 0.33 Å beyond their covalent radii's sum, but not a metal to a metal, Si or Ge, nor two cations that only share an edge. A bond is listed as broken or made only if their distance also changes by more than 0.5 Å.", "cells_with_a_value": 5, "median_barrier_to_permeation_eV": {"r²SCAN+rVV10": 1.39, "rev-vdW-DF2": 1.46, "PBE0-D3(BJ)": 1.46, "r²SCAN": 1.46}, "methods_with_dispersion_agree_on_that": {"on_the_sign": true, "spread_eV": 0.07, "as_a_percent_of_r²SCAN+rVV10's": 5}, "median_barrier_to_diffusion_eV": {"r²SCAN+rVV10": 1.31, "rev-vdW-DF2": 1.26, "PBE0-D3(BJ)": 1.38, "r²SCAN": 1.32}, "r²SCAN+rVV10's_medians_with_the_gas's_zero-point_energy_eV": {"permeation": 1.47, "diffusion": 1.34}, "rough_permeability": {"about": "By transition-state theory at each cell's highest top alone: (kT/h) × (q_top/q_gas) × exp(−E/kT) × L²/(3V) ÷ RT. E is the barrier to permeation with no zero-point energy, L the path's repeat and V the cell's volume. q_top is the partition function of the gas's vibrations there, less the lowest, and q_gas the free ideal gas's in a unit volume, both from the bottoms of their wells. Every method takes r²SCAN+rVV10's vibrations. For a dilute gas, the flux through a film is this times the difference in pressure, divided by the thickness. It leaves out other paths and tops, tunnelling, the film's own motion and any change in the film on heating. It's therefore uncertain by a power of ten at best, and by many where the barrier is high, the film is cold or the cells differ.", "median_log10_of_mol_per_m_s_Pa": {"25 °C": {"r²SCAN+rVV10": -37.7, "rev-vdW-DF2": -39.1, "PBE0-D3(BJ)": -39.0, "r²SCAN": -39.0}, "200 °C": {"r²SCAN+rVV10": -28.7, "rev-vdW-DF2": -29.7, "PBE0-D3(BJ)": -29.5, "r²SCAN": -29.5}, "400 °C": {"r²SCAN+rVV10": -24.2, "rev-vdW-DF2": -24.9, "PBE0-D3(BJ)": -24.7, "r²SCAN": -24.7}}, "r²SCAN+rVV10's_in_each_cell": {"25 °C": [-40.5, -37.7, -37.5, -44.4, -34.4], "200 °C": [-30.5, -28.7, -28.6, -32.9, -26.6], "400 °C": [-25.4, -24.2, -24.2, -27.0, -22.7]}}, "by_cell": {"cell 1": {"search": "The potential tried 72 windows and relaxed 17 hops among 22 sites, in 9,790 force calls. The path repeats after 10.5 Å. DFT was run at 1 of its 5 tops, and at 0 of rival paths.", "highest_top": {"energy_above_the_free_gas_eV": {"r²SCAN+rVV10": 1.56, "rev-vdW-DF2": 1.76, "PBE0-D3(BJ)": 1.48, "r²SCAN": 1.61}, "r²SCAN+rVV10": {"it_is": "a converged saddle", "zero-point_energy_above_the_free_gas's_eV": 0.07, "gas's_wavenumbers_per_cm": [540, 630], "nearest_contacts_Å": "He···O 2.12, He···O 2.18, He···O 2.19, He···Ga 2.24, He···O 2.27, He···Ga 2.50", "gas's_Bader_charge": -0.04, "from_its_centre_to_the_untouched_film's_nearest_atom_Å": 1.43, "film's_largest_move_Å": "Ga 0.92", "film's_strain_energy_eV": 0.83, "film's_bonds_changed": {"broken": {"Ga–O": 2}, "made": {"Ga–O": 1}}, "film's_atoms_within_4_Å_of_that_centre": "O 1.05 -1.43 1.17; O 1.15 1.64 0.85; O -1.31 1.57 -0.77; Ga -1.72 -1.43 -0.06; O -0.88 -1.26 -1.66; Ga 2.21 0.16 1.17; Ga -0.92 0.58 -2.34; O 0.97 0.93 -2.31; Ga -0.44 2.69 0.50; O -2.72 -0.22 0.87; O -0.99 -2.98 0.59; Ga 0.94 -3.06 0.24; O 3.18 -0.21 -0.41; Ga 2.42 -0.08 -2.11; Ga -3.00 1.60 0.12; O -2.14 2.47 1.57; O -2.85 0.53 -2.49; Ga 1.54 -2.04 2.88; O -0.51 0.33 3.87; O 2.58 -0.42 2.92"}}, "barrier_to_diffusion_eV": {"r²SCAN+rVV10": 1.56, "rev-vdW-DF2": 1.74, "PBE0-D3(BJ)": 1.47, "r²SCAN": 1.55}, "the_step_across_that_top_in_r²SCAN+rVV10": {"gas's_move_Å": 3.1, "film's_largest_move_Å": 0.3, "smallest_ring_found_that_the_gas_passes_through": "Ga₅O₅", "top_above_the_minima_on_its_two_sides,_at_the_relaxations'_settings_eV": [1.11, 0.52]}}, "cell 2": {"search": "The potential tried 71 windows and relaxed 22 hops among 25 sites, in 9,490 force calls. The path repeats after 10.8 Å. DFT was run at 1 of its 4 tops, and at 0 of rival paths.", "highest_top": {"energy_above_the_free_gas_eV": {"r²SCAN+rVV10": 1.39, "rev-vdW-DF2": 1.39, "PBE0-D3(BJ)": 1.46, "r²SCAN": 1.46}, "r²SCAN+rVV10": {"it_is": "a converged saddle", "zero-point_energy_above_the_free_gas's_eV": 0.08, "gas's_wavenumbers_per_cm": [410, 810], "nearest_contacts_Å": "He···O 2.06, He···O 2.06, He···O 2.26, He···O 2.30, He···Ga 2.35, He···Ga 2.58", "gas's_Bader_charge": -0.04, "from_its_centre_to_the_untouched_film's_nearest_atom_Å": 1.59, "film's_largest_move_Å": "O 0.49", "film's_strain_energy_eV": 0.44, "film's_bonds_changed": "none", "film's_atoms_within_4_Å_of_that_centre": "O 1.66 -0.20 1.21; O -1.77 0.54 -0.91; O 0.94 -0.68 -1.94; O -1.18 -0.89 1.76; Ga 2.16 -0.75 -0.56; Ga -2.45 -0.78 0.26; Ga -0.70 0.06 -2.53; Ga -1.49 2.18 -0.10; Ga 1.25 1.45 1.96; O 0.05 2.57 0.97; Ga 0.65 -1.09 2.60; O 2.31 -2.57 -0.19; O 3.39 0.65 -0.54; O -0.29 -3.47 -0.86; O -2.57 -2.50 -0.41; O 0.93 0.53 3.54; O -1.87 -1.30 -2.98; O 1.83 2.66 -2.05; O -0.43 1.63 -3.44; O -1.22 3.33 -1.51; O 1.62 -2.69 2.43; Ga -1.57 -2.95 -2.15"}}, "barrier_to_diffusion_eV": {"r²SCAN+rVV10": 1.31, "rev-vdW-DF2": 1.26, "PBE0-D3(BJ)": 1.38, "r²SCAN": 1.32}, "the_step_across_that_top_in_r²SCAN+rVV10": {"gas's_move_Å": 3.2, "film's_largest_move_Å": 0.2, "smallest_ring_found_that_the_gas_passes_through": "Ga₄O₄", "top_above_the_minima_on_its_two_sides,_at_the_relaxations'_settings_eV": [0.82, 0.88]}}, "cell 3": {"search": "The potential tried 74 windows and relaxed 34 hops among 35 sites, in 15,065 force calls. The path repeats after 10.8 Å. DFT was run at 1 of its 5 tops, and at 4 of rival paths.", "highest_top": {"energy_above_the_free_gas_eV": {"r²SCAN+rVV10": 1.36, "rev-vdW-DF2": 1.46, "PBE0-D3(BJ)": 1.37, "r²SCAN": 1.42}, "r²SCAN+rVV10": {"it_is": "a converged saddle", "zero-point_energy_above_the_free_gas's_eV": 0.09, "gas's_wavenumbers_per_cm": [640, 780], "nearest_contacts_Å": "He···O 2.00, He···Ga 2.06, He···O 2.14, He···O 2.18, He···O 2.20, He···Ga 2.30", "gas's_Bader_charge": -0.05, "from_its_centre_to_the_untouched_film's_nearest_atom_Å": 1.83, "film's_largest_move_Å": "O 0.18", "film's_strain_energy_eV": 0.18, "film's_bonds_changed": "none", "film's_atoms_within_4_Å_of_that_centre": "O 1.49 -1.31 0.25; Ga -1.82 -0.28 -0.93; O 0.57 1.19 1.69; O -0.32 -0.27 -2.14; O -1.39 1.67 -0.30; Ga -1.28 1.19 1.49; O -2.12 -0.39 0.99; Ga 2.02 0.07 1.36; Ga 1.24 -1.27 -1.77; Ga -0.17 3.03 -0.54; O -2.05 -2.17 -1.15; O 2.80 -0.24 -1.95; O 1.70 3.09 -0.79; O 1.00 -3.29 -1.25; O -2.86 0.28 -2.40; Ga 2.21 -3.08 0.34; O 3.81 0.34 0.70; Ga -1.45 0.07 -3.66; Ga -0.91 -3.69 -1.08; O -0.01 3.79 1.18"}}, "barrier_to_diffusion_eV": {"r²SCAN+rVV10": 1.14, "rev-vdW-DF2": 1.21, "PBE0-D3(BJ)": 1.1, "r²SCAN": 1.13}, "the_step_across_that_top_in_r²SCAN+rVV10": {"gas's_move_Å": 4.1, "film's_largest_move_Å": 0.2, "smallest_ring_found_that_the_gas_passes_through": "Ga₄O₄", "top_above_the_minima_on_its_two_sides,_at_the_relaxations'_settings_eV": [0.97, 0.92]}}, "cell 4": {"search": "The potential tried 74 windows and relaxed 68 hops among 43 sites, in 28,352 force calls. The path repeats after 14.9 Å. DFT was run at 5 of its 13 tops, and at 3 of rival paths.", "highest_top": {"energy_above_the_free_gas_eV": {"r²SCAN+rVV10": 1.8, "rev-vdW-DF2": 1.91, "PBE0-D3(BJ)": 1.78, "r²SCAN": 1.86}, "r²SCAN+rVV10": {"it_is": "a converged saddle", "zero-point_energy_above_the_free_gas's_eV": 0.08, "gas's_wavenumbers_per_cm": [410, 870], "nearest_contacts_Å": "He···O 1.98, He···Ga 2.03, He···O 2.08, He···O 2.25, He···O 2.31, He···Ga 2.34", "gas's_Bader_charge": -0.05, "from_its_centre_to_the_untouched_film's_nearest_atom_Å": 1.52, "film's_largest_move_Å": "O 0.49", "film's_strain_energy_eV": 0.58, "film's_bonds_changed": "none", "film's_atoms_within_4_Å_of_that_centre": "O 1.30 1.02 -1.08; Ga 0.23 -1.42 1.43; O -1.31 -0.37 1.58; O -1.65 -0.07 -1.53; O 1.21 -1.97 -0.01; Ga -0.26 0.92 -2.13; Ga -2.52 -0.27 0.11; Ga 1.21 2.23 0.27; O 1.44 -0.28 2.36; O 0.10 2.38 1.72; Ga -1.03 1.19 2.51; O -0.94 2.52 -1.47; O -2.30 -2.20 -0.29; O -0.05 -2.18 -2.41; Ga 2.91 0.17 -1.47; Ga -2.10 -1.80 -2.18; Ga 0.43 -3.42 -1.05; O 3.61 -0.41 0.24; O -3.33 1.54 -0.07; O 2.66 2.08 1.50; Ga 3.20 0.30 1.94; O 0.31 -2.66 2.75; O 2.11 0.04 -3.24"}}, "barrier_to_diffusion_eV": {"r²SCAN+rVV10": 1.7, "rev-vdW-DF2": 1.75, "PBE0-D3(BJ)": 1.67, "r²SCAN": 1.69}, "the_step_across_that_top_in_r²SCAN+rVV10": {"gas's_move_Å": 3.0, "film's_largest_move_Å": 0.2, "smallest_ring_found_that_the_gas_passes_through": "Ga₄O₄", "larger_ring_found_around_the_gas_at_the_top": "Ga₅O₅", "top_above_the_minima_on_its_two_sides,_at_the_relaxations'_settings_eV": [0.84, 0.52]}}, "cell 5": {"search": "The potential tried 71 windows and relaxed 15 hops among 26 sites, in 7,955 force calls. The path repeats after 10.9 Å. DFT was run at 2 of its 6 tops, and at 0 of rival paths.", "highest_top": {"energy_above_the_free_gas_eV": {"r²SCAN+rVV10": 1.19, "rev-vdW-DF2": 1.31, "PBE0-D3(BJ)": 1.18, "r²SCAN": 1.25}, "r²SCAN+rVV10": {"it_is": "a converged saddle", "zero-point_energy_above_the_free_gas's_eV": 0.08, "gas's_wavenumbers_per_cm": [430, 780], "nearest_contacts_Å": "He···O 1.98, He···Ga 2.16, He···O 2.21, He···O 2.23, He···Ga 2.33, He···O 2.47", "gas's_Bader_charge": -0.04, "from_its_centre_to_the_untouched_film's_nearest_atom_Å": 1.7, "film's_largest_move_Å": "O 0.29", "film's_strain_energy_eV": 0.32, "film's_bonds_changed": "none", "film's_atoms_within_4_Å_of_that_centre": "O 1.37 0.55 1.32; Ga -1.29 0.21 -1.72; O -1.85 -1.13 -0.42; O 0.07 1.57 -1.59; Ga -0.24 -2.24 -0.56; O 0.00 -1.12 -2.20; Ga 0.47 -0.69 2.43; O 0.34 -2.25 1.29; O -1.41 -0.71 2.46; Ga 0.55 2.02 2.14; O -2.57 1.41 -1.02; Ga 1.59 1.11 -2.51; Ga -2.78 -1.04 1.24; O 1.64 -2.65 -1.04; O 1.25 3.12 0.74; O -1.27 2.47 2.08; Ga 0.72 3.31 -1.02; Ga 3.13 0.09 1.69; Ga 3.14 -1.52 -1.06; O 3.04 0.06 -2.08; O 0.54 0.75 3.75; O -1.70 0.75 -3.46; O -1.04 3.81 -0.47"}}, "barrier_to_diffusion_eV": {"r²SCAN+rVV10": 1.0, "rev-vdW-DF2": 1.03, "PBE0-D3(BJ)": 0.99, "r²SCAN": 0.99}, "the_step_across_that_top_in_r²SCAN+rVV10": {"gas's_move_Å": 3.0, "film's_largest_move_Å": 0.1, "smallest_ring_found_that_the_gas_passes_through": "Ga₅O₅", "top_above_the_minima_on_its_two_sides,_at_the_relaxations'_settings_eV": [0.46, 0.65]}}}, "run_times": ["r²SCAN+rVV10 relaxation and vibrations of the free gas, in VASP (1 atoms): 45 s on 16 vCPUs (AMD EPYC).", "single points in r²SCAN+rVV10, then rev-vdW-DF2, then r²SCAN, then PBE0-D3(BJ), in VASP, 16 runs (1 to 106 atoms): 185 to 4,135 s each on 16 vCPUs (AMD EPYC, Intel Xeon).", "r²SCAN+rVV10 relaxation of the film alone, in VASP, 8 runs (105 atoms): 362 to 1,296 s each on 16 vCPUs (AMD EPYC, Intel Xeon).", "the search for sites and paths with the learned potential PET-MAD-S 1.6, 5 runs (106 atoms): 647 to 3,929 s each on 16 vCPUs (AMD EPYC, Intel Xeon).", "r²SCAN+rVV10 relaxation of the gas at a site, in VASP, 16 runs (106 atoms): 239 to 649 s each on 16 vCPUs (AMD EPYC, Intel Xeon).", "r²SCAN+rVV10 search for the saddle at a top, in VASP, 17 runs (106 atoms): 493 to 9,878 s each on 16 vCPUs (AMD EPYC, Intel Xeon).", "r²SCAN+rVV10 relaxations from both sides of the highest top, in VASP, 5 runs (106 atoms): 1,422 to 4,801 s each on 16 vCPUs (AMD EPYC, Intel Xeon).", "single points in r²SCAN+rVV10, in VASP, 10 runs (105 atoms): 393 to 1,774 s each on 16 vCPUs (AMD EPYC, Intel Xeon).", "r²SCAN+rVV10 vibrations of the gas in the held film, in VASP, 10 runs (106 atoms): 625 to 2,373 s each on 16 vCPUs (AMD EPYC, Intel Xeon)."]}